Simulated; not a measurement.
{"material": "amorphous Ge₂₅S₇₅", "nominal_atomic_percent": {"Ge": 25.0, "S": 75.0}, "how_its_cells_were_made": "A learned potential (a NEP) cooled 6 melts of about 100 atoms (starting temperature 1200 K) at 0.7 K/ps, under 0.3 GPa, and another, PET-MAD, annealed them. VASP, in r²SCAN+rVV10 without spin, then relaxed each glass's atoms and volume at 0 K. The melts were cooled under a load, which was chosen to bring six trial glasses near their measured densities. So fast a quench leaves more disorder than a real glass has, and the composition may really crystallise or unmix.", "cell": "Number 3 of 6. One cell's values scatter about the glass's.", "atoms_in_the_cell": {"Ge": 25, "S": 75}, "structure": {"method": "A learned potential's quench, last relaxed in r²SCAN+rVV10 by our DFT code.", "cubic_cell_side_angstrom": 14.133, "positions_angstrom": {"Ge": [[4.59, 3.71, 1.55], [4.44, 7.93, 9.43], [5.77, 2.98, 12.66], [6.79, 0.75, 4.19], [5.79, 10.01, 13.21], [0.96, 7.97, 9.47], [10.9, 1.18, 1.92], [10.58, 12.4, 8.58], [5.39, 11.7, 4.36], [5.66, 6.45, 13.84], [7.58, 7.81, 11.4], [9.16, 7.32, 6.52], [12.74, 1.06, 13.35], [8.27, 12.46, 6.16], [9.64, 8.91, 8.88], [0.38, 12.44, 5.07], [0.65, 5.21, 7.87], [12.54, 0.32, 10.54], [13.91, 9.2, 4.1], [13.55, 3.2, 1.96], [3.42, 11.27, 10.91], [4.91, 0.33, 10.44], [0.29, 1.22, 6.71], [7.37, 13.75, 9.1], [2.84, 10.45, 3.79]], "S": [[1.83, 8.52, 3.5], [6.24, 2.95, 4.29], [6.69, 13.31, 11.17], [14.01, 10.45, 5.98], [4.84, 4.98, 12.39], [13.88, 5.06, 9.97], [1.12, 1.78, 2.53], [3.88, 10.79, 5.75], [0.42, 2.03, 8.81], [12.79, 7.29, 4.49], [8.59, 5.21, 7.06], [8.78, 11.43, 14.11], [2.71, 7.21, 10.62], [10.28, 4.26, 12.5], [12.54, 2.16, 9.27], [12.32, 0.6, 6.25], [12.73, 6.54, 2.58], [4.46, 10.17, 9.27], [2.11, 1.65, 0.75], [0.16, 0.33, 11.92], [12.51, 14.0, 1.05], [4.09, 5.43, 7.0], [12.7, 12.69, 9.2], [2.77, 4.46, 8.23], [6.16, 2.44, 0.65], [7.64, 2.54, 11.45], [9.52, 0.22, 8.98], [6.25, 6.73, 9.98], [7.54, 11.15, 4.52], [4.41, 8.28, 13.54], [0.68, 10.18, 9.47], [9.63, 7.49, 10.62], [10.94, 0.67, 12.04], [7.12, 10.61, 0.82], [2.68, 3.58, 0.36], [4.04, 1.78, 11.86], [10.94, 10.16, 2.82], [10.38, 11.79, 6.44], [7.84, 8.79, 7.56], [10.13, 9.89, 13.77], [0.23, 5.29, 2.3], [9.19, 7.34, 4.27], [1.54, 12.18, 3.19], [1.59, 13.56, 6.56], [4.85, 13.86, 4.45], [9.34, 4.36, 5.31], [11.09, 8.05, 7.42], [9.72, 13.72, 3.0], [9.99, 10.79, 10.0], [4.28, 2.99, 3.65], [4.29, 11.65, 12.93], [13.63, 4.25, 6.16], [11.72, 2.83, 3.18], [7.8, 14.02, 2.36], [4.64, 10.68, 2.5], [8.21, 0.56, 5.89], [8.32, 5.48, 3.94], [5.3, 5.83, 1.81], [9.37, 2.0, 0.49], [13.16, 3.2, 13.88], [13.35, 7.0, 10.45], [12.93, 10.47, 2.49], [12.85, 13.82, 4.47], [3.14, 13.24, 9.87], [0.89, 2.95, 5.4], [7.78, 6.99, 13.49], [7.01, 11.92, 7.9], [9.63, 4.04, 0.28], [8.58, 4.34, 11.29], [10.23, 8.86, 1.4], [0.74, 7.36, 7.35], [5.86, 1.18, 8.59], [1.34, 10.58, 11.37], [4.14, 7.48, 7.24], [7.12, 9.96, 11.44]]}}, "density": {"method": "The volume that VASP's r²SCAN+rVV10 gave after the learned potential's quench.", "known_error": "It was about 4% under the measured density in 32 chalcogenide glasses and films.", "g_per_cm3": 2.48}, "thermal_conductivity": {"method": "Calculated by the harmonic theory of Allen and Feldman, in r²SCAN+rVV10 without spin, by our plane-wave PAW DFT code. That relaxed the cell's atoms again at its volume, to 0.003 eV/Å, and found its force constants by perturbation theory, at 300 eV and Γ. They were interpolated to 4×4×4 wavevectors, with the long-ranged forces of the Born charges. A mode's diffusivity sums its couplings to the others by the heat flux, and we gave that sum's delta function a Gaussian's standard deviation of 0.64 meV, which is four spacings of the lower half of the modes. The modes have Bose–Einstein statistics, and the structure is frozen at every temperature. Anharmonicity, the long free paths of sound waves, any electrons' heat and a film's interfaces are left out.", "known_error": "It usually reads low, and it failed its check on changes. For about 35 chalcogenide glasses and films at room temperature, it gave a median of about 0.75 of the measured value, and 0.6 to 1.15 for eight in ten. Most bulk selenides read about 0.7, as did Ge₂Sb₂Te₅, the best-measured film, while one laboratory's films and two Te-rich glasses mostly read high. It followed the changes among bulk Ge–Ga–Se glasses, but among like tellurides it did worse than assuming none. Other temperatures are unchecked, and many such glasses soften or crystallise below 600 K.", "at_300_k_w_per_m_k": 0.187, "along_x_y_and_z_at_300_k_w_per_m_k": [0.177, 0.212, 0.172], "by_temperature_w_per_m_k": {"100 K": 0.148, "150 K": 0.167, "200 K": 0.177, "250 K": 0.183, "300 K": 0.187, "400 K": 0.191, "500 K": 0.193, "600 K": 0.194}}, "dielectric_response": {"method": "Perturbation theory in r²SCAN+rVV10 by our DFT code, on one shifted k-point, with the ions' part from the harmonic modes at Γ. One soft mode can dominate that part in a cell.", "known_error": "These weren't checked against measurements, and defect levels in a quenched cell's gap can inflate them. In 99 chalcogenide cells the electronic constant was a median 6% above that of a method in VASP, and the static one 9%.", "electronic_dielectric_constant": 4.36, "static_dielectric_constant": 5.57, "mean_born_charges_e": {"Ge": 2.49, "S": -0.83}}, "run_times": ["r²SCAN+rVV10 relaxation, perturbation theory with a field and Allen–Feldman sums in our DFT code (100 atoms): 566 s on 16 vCPUs (AMD EPYC)."]}